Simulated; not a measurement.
{"formula": "C3H9Cl2CuNO2", "space_group": "P2_1/c", "property": "band gap", "method": {"name": "HSE06, without phonons or spin–orbit coupling", "program": "dft", "known_error": "In our tests on nine magnetic oxides of copper, HSE06's gap was always wider than the measured one, by 1.4 eV on average."}, "notes": ["The least direct gap is taken within one spin.", "Excitations within a partly filled d shell can absorb light far below this gap.", "The remaining notes are on the crystal's structure and ground state.", "r²SCAN binds monovalent Cu in oxides too weakly against divalent Cu and the metal, by about 0.1 eV for each Cu atom in our test against measurement. So it makes Cu₂O unstable against CuO and Cu, though the real one is stable. r²SCAN binds monovalent Cu in halides too weakly against divalent Cu and the metal, by 0.3 to 0.5 eV for each Cu atom in our tests against measurement. So it makes the real CuCl, CuBr and CuI unstable, and halides with less Cu too stable.", "r²SCAN+rVV10 can choose the wrong magnetic order, or give one to a crystal that really has none."], "caution": "The crystal's structure or ground state is in some doubt; see the notes after the results.", "values": {"band_gap_eV": 3.41, "gap_type": "between opposite spins", "valence_top_at": "Γ", "conduction_bottom_at": "Γ", "least_direct_gap_eV": 3.45, "least_direct_gap_at": "Γ", "sizes_of_the_largest_moments_within_atomic_spheres_μB": {"Cu": 0.72}}, "structure": {"cell": {"a": 9.053, "b": 12.32, "c": 6.827, "beta": 98.66}, "sites": [["N", "4e", 0.1535, 0.054, 0.0927], ["H", "4e", -0.0057, 0.1085, 0.2629], ["H", "4e", 0.0403, 0.1853, 0.9488], ["H", "4e", 0.1136, 0.002, 0.371], ["H", "4e", 0.1592, 0.1125, 0.8072], ["H", "4e", 0.1833, 0.1364, 0.3634], ["H", "4e", 0.2246, 0.5981, 0.68], ["H", "4e", 0.2387, 0.1997, 0.0017], ["H", "4e", 0.4798, 0.5199, 0.2398], ["H", "4e", 0.4744, 0.1157, 0.3895], ["Cu", "4e", 0.3733, 0.6929, 0.3544], ["C", "4e", 0.1079, 0.0764, 0.2839], ["C", "4e", 0.147, 0.1434, 0.9532], ["C", "4e", 0.2209, 0.5377, 0.5623], ["O", "4e", 0.2765, 0.556, 0.4073], ["O", "4e", 0.4823, 0.0941, 0.2528], ["Cl", "4e", 0.2137, 0.7045, -0.0037], ["Cl", "4e", 0.4675, 0.1667, 0.688]], "relaxed_in": "r²SCAN+rVV10", "starting_structure": "a measured one from the Crystallography Open Database"}, "ground_state": {"method": "r²SCAN+rVV10", "program": "dft", "energy_above_hull_meV_per_atom": 152, "band_gap_eV": 1.36, "magnetic_order": "ferromagnetic", "kind_of_order_is_decided_in_this_method": false}, "notes_on_the_results": {"notes": ["The valence top is in the majority spin, and the conduction bottom in the other.", "The remaining notes are on the crystal's structure and ground state.", "Its volume ends 6% smaller than in the measured structure from which it began. The calculation leaves out thermal and zero-point expansion.", "The magnetic order is undecided, since the lowest states are too close to rank with confidence."]}, "run_times": {"this_property": ["HSE06 single point with band energies (72 atoms, 12 k-points, bands at 6 k-points, spin-polarised): 84 s on 32 vCPUs (AMD EPYC)."]}}